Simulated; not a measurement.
{"formula": "C16H13ClN2O3", "space_group": "Cc", "property": "relaxed structure and formation energy", "method": {"name": "r²SCAN+rVV10", "program": "dft", "known_error": "On molecular and organic crystals with hydrogen in our tests, none with a Hubbard U, it put 14 formation energies 0.1 eV per atom below their measured enthalpies, and made volumes 5% too small, on average. Its competing phases and elements may have used any of our builds. Put on one zero, their energies agreed within 0.13 meV per atom in nine of ten, but about one magnetic run in fifty ended in another state."}, "notes": ["The hull is built from a list of measured and predicted phases of these elements, in the same method. Most of those were relaxed by a learned potential and then loosely by DFT, which in a few left the potential's cell as it was.", "The formation energy leaves out zero-point energy, which matters with so much hydrogen, and in our tests those of compounds rich in N–H bonds lay 0.06 to 0.19 eV per atom below their measured enthalpies.", "The cohesive energy is relative to free atoms, and not to free molecules.", "An organic compound can lie far above the hull and still keep, since its bonds change only over high barriers.", "The groups are judged by their atoms' distances, and leave out bonds to metals.", "A label such as C1 counts that element's sites, in the structure's order.", "The formation energy is relative to graphite, H₂ molecules, O₂ molecules, N₂ molecules and Cl₂ molecules.", "Our list of phases has no other structure of this formula, so none was compared.", "In a crystal of molecules, the gap in r²SCAN+rVV10 was typically 35 to 45% narrower than by G₀W₀ in our tests."], "values": {"formation_energy_eV_per_atom": -0.166, "energy_above_hull_meV_per_atom": 273, "cohesive_energy_eV_per_atom": 5.11, "band_gap_eV": 2.53, "gap_is_direct": false, "least_direct_gap_eV": 2.64, "density_g_per_cm3": 1.54, "volume_Å3_per_atom": 9.74, "magnetic_order": "none", "covalent_groups_of_non_metals_per_formula_unit": {"C16H11ClN2O2": 1, "H2O": 1}, "dimensions_of_bonding": 0, "is_polar": true, "nearest_neighbours_Å": {"H–O": 0.97, "H–N": 1.05, "C–H": 1.08, "C–O": 1.25, "C–N": 1.29, "C–C": 1.36, "C–Cl": 1.73}, "neighbours": {"C1 and C3": "2 C at 1.36 to 1.45 Å and 1 O at 1.36 to 1.37 Å", "C2, C4, C6, C7, C8, C10, C11, C12 and C13": "1 H at 1.08 to 1.09 Å and 2 C at 1.36 to 1.43 Å (C–C–C 106 to 122°)", "C5 and C14": "3 C at 1.40 to 1.45 Å", "C9": "2 C at 1.39 Å (121° apart) and 1 Cl at 1.73 Å", "C15": "1 H at 1.09 Å, 1 N at 1.29 Å and 1 C at 1.45 Å (N–C–C 120°)", "C16": "1 O at 1.25 Å, 1 N at 1.35 Å and 1 C at 1.45 Å", "H1, H2, H3, H4, H5, H6, H7, H8, H9 and H10": "1 C at 1.08 to 1.09 Å", "H11 and H12": "1 O at 0.97 to 0.98 Å, facing 1 O at 1.81 to 1.86 Å (O–H···O 161 to 168°)", "H13": "1 N at 1.05 Å, facing 1 O at 1.73 Å (N–H···O 164°)", "O1": "2 C at 1.36 and 1.37 Å (106° apart)", "O2": "2 H at 0.97 and 0.98 Å (105° apart)", "O3": "1 C at 1.25 Å", "N1": "1 C at 1.29 Å and 1 N at 1.36 Å (C–N–N 117°)", "N2": "1 H at 1.05 Å, 1 C at 1.35 Å and 1 N at 1.36 Å (C–N–N 117°)", "Cl": "1 C at 1.73 Å"}, "lowest_mixture_of_other_formulas": [{"formula": "C", "share_of_atoms": 0.457}, {"formula": "NH3·H2O", "space_group": "Pbca", "share_of_atoms": 0.2, "formation_energy_eV_per_atom": -0.675}, {"formula": "H2O", "space_group": "R-3", "share_of_atoms": 0.171, "formation_energy_eV_per_atom": -1.067, "structure_is_from": "the Materials Project"}, {"formula": "NH4Cl", "space_group": "P-43m", "share_of_atoms": 0.171, "formation_energy_eV_per_atom": -0.706, "structure_is_from": "the Materials Project"}], "energy_above_that_mixture_meV_per_atom": 273}, "structure": {"cell": {"a": 24.355, "b": 4.607, "c": 12.33, "beta": 99.74}, "sites": [["C", "4a", 0, 0.0107, 0], ["C", "4a", 0.0362, 0.1473, 0.4509], ["C", "4a", 0.0465, 0.2518, 0.6319], ["C", "4a", 0.065, 0.3798, 0.7329], ["C", "4a", 0.0678, 0.3179, 0.5357], ["C", "4a", 0.108, 0.4209, 0.236], ["C", "4a", 0.1113, 0.4811, 0.0416], ["C", "4a", 0.1311, 0.3539, 0.1423], ["C", "4a", 0.2505, 0.1389, 0.4167], ["C", "4a", 0.2561, 0.2241, 0.526], ["C", "4a", 0.2845, 0.2533, 0.3473], ["C", "4a", 0.2963, 0.4288, 0.5654], ["C", "4a", 0.3234, 0.4631, 0.3866], ["C", "4a", 0.3298, 0.4456, 0.9965], ["C", "4a", 0.3698, 0.2225, 0.04], ["C", "4a", 0.4605, 0.2696, 0.451], ["H", "4a", 0.0394, 0.1389, 0.3647], ["H", "4a", 0.0459, 0.3306, 0.8038], ["H", "4a", 0.1242, 0.3111, 0.3124], ["H", "4a", 0.1289, 0.4235, 0.9695], ["H", "4a", 0.1644, 0.1957, 0.1492], ["H", "4a", 0.2293, 0.1328, 0.579], ["H", "4a", 0.28, 0.1762, 0.2632], ["H", "4a", 0.3019, 0.5084, 0.1512], ["H", "4a", 0.3497, 0.4425, 0.8331], ["H", "4a", 0.3737, 0.1672, 0.1272], ["H", "4a", 0.4278, 0.1075, 0.7849], ["H", "4a", 0.436, 0.4372, 0.7662], ["H", "4a", 0.436, 0.1761, 0.6025], ["O", "4a", 0.0053, 0.0491, 0.6103], ["O", "4a", 0.4196, 0.2621, 0.73], ["O", "4a", 0.4538, 0.2282, 0.3498], ["N", "4a", 0.3982, 0.0933, 0.9754], ["N", "4a", 0.4342, 0.1161, 0.5202], ["Cl", "4a", 0.2007, 0.1164, 0.8645]], "relaxed_in": "r²SCAN+rVV10", "before_relaxation": {"source": "a measured one from the Crystallography Open Database", "space_group": "Cc", "cell": {"a": 24.612, "b": 4.663, "c": 12.657, "beta": 99.29}, "sites": [["C", "4a", 0, 0.0062, 0], ["C", "4a", 0.0364, 0.1479, 0.4534], ["C", "4a", 0.0457, 0.2488, 0.6306], ["C", "4a", 0.0637, 0.3706, 0.7297], ["C", "4a", 0.0675, 0.3151, 0.5376], ["C", "4a", 0.1068, 0.435, 0.2345], ["C", "4a", 0.111, 0.4879, 0.0447], ["C", "4a", 0.1304, 0.3659, 0.1434], ["C", "4a", 0.2487, 0.1692, 0.4287], ["C", "4a", 0.257, 0.2491, 0.5355], ["C", "4a", 0.28, 0.284, 0.3572], ["C", "4a", 0.2976, 0.451, 0.5708], ["C", "4a", 0.3198, 0.4894, 0.3926], ["C", "4a", 0.3289, 0.4248, 0.9998], ["C", "4a", 0.3697, 0.2045, 0.0398], ["C", "4a", 0.4602, 0.2775, 0.4514], ["H", "4a", 0.0406, 0.1458, 0.3801], ["H", "4a", 0.0476, 0.3242, 0.7909], ["H", "4a", 0.1208, 0.3463, 0.301], ["H", "4a", 0.1268, 0.4393, 0.9833], ["H", "4a", 0.1602, 0.2337, 0.1499], ["H", "4a", 0.2355, 0.1679, 0.5838], ["H", "4a", 0.2743, 0.2229, 0.2847], ["H", "4a", 0.3043, 0.495, 0.1442], ["H", "4a", 0.3409, 0.4284, 0.8438], ["H", "4a", 0.376, 0.1551, 0.1136], ["H", "4a", 0.4291, 0.127, 0.7677], ["H", "4a", 0.4346, 0.402, 0.7623], ["H", "4a", 0.4398, 0.18, 0.5892], ["O", "4a", 0.0042, 0.0496, 0.608], ["O", "4a", 0.4206, 0.2508, 0.7306], ["O", "4a", 0.4538, 0.2391, 0.3527], ["N", "4a", 0.397, 0.0788, 0.9746], ["N", "4a", 0.4337, 0.128, 0.519], ["Cl", "4a", 0.1981, 0.0815, 0.8818]]}}, "measured": ["Measured at 100 K: a = 24.612 Å, b = 4.663 Å, c = 12.657 Å and β = 99.29° (Acta Crystallographica E, 2012; COD 2235522). The relaxed volume is 4.9% smaller. In the measured cell, the relaxed fractional coordinates put every atom but H within 0.26 Å of its measured place, and every H within 0.36 Å. A measured place of H is often rough, above all where it was found with X-rays, which hardly see H and put it too near the atom that it is bonded to."], "notes_on_the_results": {"notes": ["DFT reaches this structure both by itself and after a learned potential has taken the relaxation's first steps. No distortion of lower symmetry was looked for, except any that an order of spins or orbitals brings, so the crystal may be unstable against one.", "The strongest bonds, judged by their lengths, form separate C₁₆H₁₁O₂N₂Cl and H₂O groups, and the shortest contact between those is H–O at 1.73 Å. Between atoms other than H it is O–O at 2.75 Å.", "No moments survive from a start with parallel spins.", "The band gap is indirect, from a point near k = (0, 0.37, 0) to the zone-boundary point k = (1, 0, 0). The least direct gap lies at a point near k = (0, 0.36, 0). Here k is in the reciprocal axes of the conventional cell."]}, "run_times": {"relaxation_and_ground_state": ["The learned potential PET-MAD, first guess at the structure, which DFT may not use (70 atoms): 70 s on 4 vCPUs (AMD EPYC).", "r²SCAN+rVV10 single point, 2 runs (70 atoms, 15 k-points, spin-polarised): 13 to 17 s each on 16 vCPUs (AMD EPYC).", "r²SCAN+rVV10 relaxation, 4 runs (70 atoms): from 12 s (10 k-points, 4 steps) to 43 s (60 k-points, 2 steps) on 16 vCPUs, summing to 1.8 min.", "r²SCAN+rVV10 single point with band energies, 4 runs (70 atoms, 25 k-points): from 11 s (bands at 11 k-points) to 86 s (bands at 41 k-points) on 16 vCPUs, summing to 2.6 min.", "Together these used 84 vCPU-minutes."]}}